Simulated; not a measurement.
{"formula": "Pd8Al2Ge", "space_group": "Immm", "property": "plasma frequency and Fermi velocity", "method": {"name": "r²SCAN", "program": "The DFT code and BoltzTraP2 26.3.1", "known_error": "In our tests on 28 metals, its plasma frequencies missed the measured ones by 13% in the median and were mostly too high, most of all in the magnets Fe and FeSn, at 1.7 and 2.6 times the measured."}, "notes": ["BoltzTraP2 interpolated the bands from 1513 irreducible k-points. The sums over the Fermi surface are at 300 K, without spin–orbit coupling. The plasma frequency is Drude's, unscreened. All electrons are taken to have one mean free path λ, which isn't calculated. Correlations that make electrons heavier are left out."], "structure": {"cell": {"a": 4.121, "b": 7.055, "c": 11.267}, "sites": [["Pd", "4g", 0, 0.3152, 0], ["Pd", "4i", 0, 0, 0.1381], ["Pd", "8l", 0, 0.222, 0.3411], ["Al", "4j", 0.5, 0, 0.3055], ["Ge", "2b", 0, 0.5, 0.5]], "relaxed_in": "r²SCAN", "starting_structure": "a calculated one from the Alexandria database"}, "values": {"plasma_frequency_eV": 4.69, "rms_fermi_velocity_1e5_m_per_s": 6.02, "resistivity_times_mean_free_path_1e-16_ohm_m2": 14.2, "lowest_plasma_frequency_eV": 4.23, "highest_plasma_frequency_eV": 4.98, "resistivity_times_mean_free_path_along_best_axis_1e-16_ohm_m2": 12.6, "resistivity_times_mean_free_path_along_worst_axis_1e-16_ohm_m2": 17.2}, "ground_state": {"method": "r²SCAN", "program": "dft", "energy_above_hull_meV_per_atom": 62, "magnetic_order": "none"}, "notes_on_the_results": {"notes": ["The plasma frequency is 4.98 eV along a, 4.83 along b and 4.23 along c, with a root mean square of 4.69. On their own k-mesh, these sums have 0.35 states per eV and atom at the Fermi level.", "The resistivity times λ is 12.6 × 10⁻¹⁶ Ω m² along b, 13.4 along a and 17.2 along c, with a harmonic mean of 14.2.", "The remaining notes are on the crystal's structure and ground state.", "Another structure of this formula, one from Alexandria in space group C2/m, lies 28 meV per atom below the crystal."]}, "run_times": {"this_property": ["r²SCAN single point with band energies, 8 runs (11 atoms, 300 k-points): from 11 s (bands at 320 k-points) to 47 s (bands at 537 k-points) on 16 vCPUs, summing to 3.5 min.", "BoltzTraP2, band interpolation and Boltzmann transport, 4 runs (11 atoms, 6 bands): from 7 s (93 irreducible k-points) to 22 s (1,513 irreducible k-points) on 4 vCPUs (AMD EPYC), summing to 45 s.", "Together these used 59 vCPU-minutes."]}}